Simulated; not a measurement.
{"formula": "Ca5ZnO6", "space_group": "C2/m", "property": "band gap", "method": {"name": "HSE06, without phonons or spin–orbit coupling, but for the values that name the coupling", "program": "dft"}, "structure": {"cell": {"a": 5.769, "b": 10.009, "c": 5.758, "beta": 109.37}, "sites": [["Ca", "2a", 0, 0, 0], ["Ca", "4g", 0, 0.3361, 0], ["Ca", "4h", 0, 0.1672, 0.5], ["Zn", "2d", 0, 0.5, 0.5], ["O", "4i", 0.2589, 0, 0.7417], ["O", "8j", 0.2444, 0.3381, 0.7465]], "relaxed_in": "r²SCAN", "starting_structure": "a calculated one from the Alexandria database"}, "values": {"band_gap_eV": 5.15, "gap_type": "direct", "valence_top_at": "Γ", "conduction_bottom_at": "Γ", "least_direct_gap_eV": 5.15, "band_gap_with_spin_orbit_eV": 5.14}, "ground_state": {"method": "r²SCAN", "program": "dft", "energy_above_hull_meV_per_atom": 58, "band_gap_eV": 4.18, "magnetic_order": "none"}, "notes_on_the_results": {"notes": ["The gap with spin–orbit coupling is HSE06's, less the 0.01 eV that the coupling takes from the gap in r²SCAN on this structure."], "on_the_method": {"known_error": "In our tests on crystals other than halides to which it gave 4 to 6 eV, HSE06 missed 14 measured band gaps by 0.4 eV on average, nearly always too narrow, and 28 edges of absorption by as much, either way."}}, "run_times": {"this_property": ["HSE06 single point with band energies (12 atoms, 36 k-points, bands at 4 k-points): 11 s on 16 vCPUs (AMD EPYC).", "r²SCAN+SOC single point with band energies (12 atoms, 4×4×4 k-mesh, with a search for the band edges over many further k-points): 8 s on 16 vCPUs (AMD EPYC).", "Together these used 5.1 vCPU-minutes.", "Of these, the runs added for a study of the band edges with spin–orbit coupling (methods run: r²SCAN+SOC) used 2.1 vCPU-minutes.", "A calculation may also rest on runs that weren't added for it."]}}